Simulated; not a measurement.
{"formula": "SrCN2", "space_group": "Pnma", "property": "point defect", "of": {"defect": "P on N's site", "site": ["N", "4c", 0.4234, 0.25, 0.3151]}, "method": {"name": "HSE06 supercell at one k-point, with the atoms held where r²SCAN left them after a search in PBEsol, and corrected for its size", "program": "VASP 6.6.1, with our DFT code for the band gap and the permittivities, and pydefect 0.10.1 for the correction", "known_error": "This sort of defect wasn't checked systematically, but donors' levels deeper than 0.1 eV were 0.3 eV from measured ones on average, and anion vacancies' 0.5 eV; it binds localised holes less deeply than our study in r²SCAN, by up to 2 eV in the widest gaps."}, "notes": ["VASP then ran HSE06 on six of the defect's structures and on the perfect cell, with the atoms held. Those are the states that were stable in r²SCAN or might become so, and the hybrid hasn't tested any other charge. The valence-band top is the perfect cell's highest level, moved by r²SCAN's step from its k-point to the true top, and the gap of 4.8 eV is HSE06's by our DFT code.", "An electron that might trap itself beside it wasn't sought.", "The remaining notes are on the crystal's structure and ground state.", "The gap in r²SCAN is typically 20 to 30% too narrow, by our tests."], "caution": "Some of these results are doubtful; see the notes after them.", "values": {"stable_charges": null, "transition_levels": null}, "structure": {"cell": {"a": 12.448, "b": 3.966, "c": 5.401}, "sites": [["Sr", "4c", 0.1308, 0.25, 0.1131], ["C", "4c", 0.377, 0.25, 0.1143], ["N", "4c", 0.3274, 0.25, 0.9168], ["N", "4c", 0.4234, 0.25, 0.3151]], "relaxed_in": "r²SCAN", "starting_structure": "a calculated one from the Materials Project"}, "ground_state": {"method": "r²SCAN", "program": "our DFT code", "energy_above_hull_meV_per_atom": 0, "magnetic_order": "none"}, "notes_on_the_results": {"notes": ["Charges from +2 to −4 were calculated, in a supercell of 64 atoms whose images lie 9.6 Å apart. There, at one mean-value k-point, away from Γ, VASP relaxed 22 defect structures with PBEsol, and then, with r²SCAN, the best at each charge that the defect held. A relaxation stops, often at its first step in the second functional, once it is predicted to gain under 4 meV more in the first or 8 meV in the second, and that gain is counted. One that runs out of steps may have up to 50 meV left. The size correction (after Kumagai and Oba) uses a static permittivity of 6.3 to 8.7 by axis. Of two sites it is on the one that is lowest at a charge of 0, by 0.03 eV in PBEsol. Its other charges were started only there, and on another site its levels may differ.", "Its levels in HSE06 aren't settled, since the study in r²SCAN, with self-interaction taken out, traps a hole on it, and the hybrid binds it less than that study does, and by under 0.6 eV if at all, on a structure from that study.", "Counting from the valence-band top, the study from r²SCAN's energies, in the same gap, has (+1/0) at 1.01 eV; (0/−2) at 4.40 eV. That study's energy at a charge of +1 isn't plain r²SCAN's, whose self-interaction tends to spread a carrier. The trapped hole's energy is taken from its orbital, as calculated in the same structure without that carrier. Not all of that study's levels are settled.", "These further numbers aren't settled. By HSE06's own states, at +1, 0, −1, −2, −3 and −4, (+1/0) lies 0.46 eV above the valence-band top, (0/−1) lies 0.32 eV below the conduction-band bottom and (−1/−2) lies 0.32 eV below the conduction-band bottom."]}, "run_times": {"this_property": ["Our DFT code, r²SCAN single point (16 atoms, 40 k-points): 4 s on 4 vCPUs (Intel Xeon 6975P-C).", "Our DFT code, HSE06 single point with band energies (16 atoms, 30 k-points, bands at 4 k-points): 36 s on 16 vCPUs (AMD EPYC).", "Our DFT code, r²SCAN single point with band energies (16 atoms, 72 k-points, bands at 4 k-points): 8 s on 4 vCPUs (AMD EPYC 9R45).", "Our DFT code, r²SCAN DFPT Γ-point phonons, permittivity and Born charges with their ground state (16 atoms, 40 k-points, further k-points of its own for the field's response): 26 s on 16 vCPUs (AMD EPYC).", "pydefect, finite-size charge corrections, 36 runs: 2 to 4 s each on 4 vCPUs, summing to 91 s.", "Its runs, timed or not, include those on the perfect crystal, and the semilocal search for the defect's structures."]}}